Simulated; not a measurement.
{"formula": "ZrO2", "space_group": "P4_2/nmc", "property": "point defect", "of": {"defect": "Co on Zr's site"}, "method": {"name": "HSE06 supercell at one k-point, with the atoms relaxed from where r²SCAN left them after a search in PBEsol, and corrected for its size, with r²SCAN's changes of energy in a larger supercell of 144 atoms", "program": "VASP 6.6.1, with our DFT code for the band gap and the permittivities, and pydefect 0.10.1 for the correction", "known_error": "Twelve levels of V to Ni in five semiconductors, none an oxide or halide, lay 0.2 eV too near the valence band on average and up to 0.75; those tests had no larger supercell and no relaxation in the hybrid. This method failed a later check on 3d metals on a host atom's site, though it would have passed without the cases in Ge. It missed 10 of 29 measured levels, and we allowed at most a fifth. With each missed one put at a band edge, it was off by 22% of the gap on average, and a guess of mid-gap by 22%. That leaves out 16 more, which it hadn't settled or hadn't been run for. Of the 14 in hosts other than Ge it missed 1, and was off by 9%, against that guess's 22%."}, "notes": ["Charges from +3 to −3 were calculated, in a supercell of 60 atoms whose images lie 9.6 Å apart. There, at one mean-value k-point, away from Γ, VASP relaxed 45 defect structures with PBEsol, and then, with r²SCAN, the best at each charge that the defect held. A relaxation stops, often at its first step in the second functional, once it is predicted to gain under 4 meV more in the first or 8 meV in the second, and that gain is counted. One that runs out of steps may have up to 50 meV left. The size correction (after Kumagai and Oba) uses a static permittivity of 18 to 75 by axis.", "Where Co has a partly filled d or f shell, its levels are less sure, since its starting structures and spins come from semilocal functionals, and a hybrid too can misplace such a shell.", "The remaining notes are on the crystal's structure and ground state.", "The gap in r²SCAN is typically 20 to 30% too narrow, by our tests."], "caution": "Some of these results are doubtful; see the notes after them.", "values": {"host_band_gap_eV": 5.73, "stable_charges": [3, -1, -2], "further_charges_may_be_stable": true, "transition_levels": [{"charges": "+3/-1", "above_valence_band_eV": 1.32, "below_conduction_band_eV": 4.41}, {"charges": "-1/-2", "above_valence_band_eV": 2.04, "below_conduction_band_eV": 3.69}], "capture_of_a_carrier": {"charge_before": -1, "captures": "electron", "zero_phonon_line_eV": 3.69, "relaxation_energy_eV": 1.17, "mean_phonon_energy_meV": 65, "huang_rhys_factor": 18.2, "classical_barrier_to_nonradiative_capture_eV": 1.34, "emission_peak_if_radiative_eV": 2.51, "emission_width_at_300_K_eV": 0.7}}, "structure": {"origin_choice": 2, "cell": {"a": 3.601, "c": 5.228}, "sites": [["Zr", "2a", 0.75, 0.25, 0.75], ["O", "4d", 0.25, 0.25, 0.0532]], "relaxed_in": "r²SCAN", "starting_structure": "a calculated one from the Materials Project"}, "ground_state": {"method": "r²SCAN", "program": "our DFT code", "energy_above_hull_meV_per_atom": 27, "magnetic_order": "none"}, "notes_on_the_results": {"notes": ["VASP then relaxed the perfect cell and seven of the defect's structures in HSE06, on the same lattice. The perfect cell's atoms moved by up to 0.01 Å, which gained 0.01 eV, and the defect's structures were given the same moves beforehand. The valence-band top is the perfect cell's highest level, moved by r²SCAN's step from its k-point to the true top. The gap of 5.73 eV is HSE06's by our DFT code on r²SCAN's structure, plus the 0.02 eV by which relaxing widened it at the cell's k-point.", "With r²SCAN, VASP also relaxed the states that are stable or nearly so in a larger supercell, of 144 atoms whose images lie 12.7 Å apart, and corrected them likewise. That changed their energies by +0.37 eV at +3, +0.20 eV at +2, +0.11 eV at +1, +0.11 eV at 0, +0.07 eV at −1, +0.07 eV at −2 and +0.14 eV at −3. HSE06 wasn't run in that cell, and its energies at those charges are given the same changes.", "As the Fermi level rises through the gap, the defect's charge goes from +3 to −1, then −2. (+3/−1) lies 1.32 eV above the valence-band top and 4.41 eV below the conduction-band bottom. It takes more than one electron at once (negative U), and there the charge +2 lies 0.01 eV higher, +1 lies 1.18 eV higher and 0 lies 0.42 eV higher. (−1/−2) lies 2.04 eV above the valence-band top and 3.69 eV below the conduction-band bottom.", "Counting from the valence-band top, the study from r²SCAN's energies, in HSE06's gap of 5.71 eV on r²SCAN's structure, has (+3/0) at 1.42 eV; (0/−1) at 1.59 eV; (−1/−2) at 2.50 eV; (−2/−3) at 5.70 eV.", "At a charge of −1, with four unpaired electrons and 82% of the atoms' spin on one Co, it has 6 O at 1.89 to 2.60 Å, where Zr had 8 O at 2.07 to 2.41 Å (of which 2 O are now 2.71 Å away). At a charge of −2, with three unpaired electrons and 93% of the atoms' spin on one Co, it has 6 O at 2.05 to 2.58 Å, where Zr had 8 O at 2.07 to 2.41 Å (of which 2 O are now 2.61 Å away). At a charge of +3, with two unpaired electrons and 68% of the atoms' spin on one Co and one O, it has 6 O at 1.73 to 2.57 Å, where Zr had 8 O at 2.07 to 2.41 Å (of which 2 O are now 2.74 to 3.07 Å away), and lies 0.7 Å off the site, and one O atom has moved 1.1 Å towards the defect's site, and two O have formed a bond of 1.30 Å.", "The defect's own relaxation in HSE06 gained 0.21 eV at +3, 0.06 eV at +2, 0.04 eV at +1, 0.02 eV at 0, 0.01 eV at −1, 0.02 eV at −2 and 0.04 eV at −3.", "At a charge of −1 the defect can capture an electron from the conduction-band bottom, which frees 3.69 eV. The atoms then move, by 2.2 amu^½ Å in mass-weighted distance, and give 1.17 eV to phonons, so the emission peaks at 2.51 eV. Of that relaxation, 0.43 eV is the correction for the cell's size, mostly for the ions' polarisation beyond it. The motion and its forces are only those within the cell. By the forces that set off that motion, the phonons' mean energy is 65 meV, and so the Huang–Rhys factor is 18. That makes the band 0.65 eV wide at half its height in the cold, and 0.70 eV at 300 K. The two states' parabolas cross 1.3 eV up, which is the classical barrier to capture without light. Any error in HSE06's gap passes into these energies. Stiff modes rule the phonons' mean energy, so the Huang–Rhys factor is a lower bound. This isn't the light of a transition within Co's own d or f shells, which wasn't calculated. In our one test, HSE06 put the emission of C in GaN 0.6 eV too low.", "No charge more positive than +3 was calculated, though it may reach one, so a level may be missing. Only the nearest neighbours are listed, so longer bonds may be left out.", "HSE06 often makes so wide a gap too narrow, by a few tenths of an eV or, in the widest, by over 2 eV, so levels may lie further from one edge or both than is given, and one just inside the true gap may be missed.", "The functionals r²SCAN, HSE06 and DD-RSH-CAM agree that this defect can turn positive (a donor level) or negative (an acceptor level), but not on its charges: in r²SCAN it is stable at a charge of +3, 0, −1, −2 and −3; in HSE06 at +3, −1 and −2; in DD-RSH-CAM at +3, +2, −1 and −2. A level counts here however deep it is, and needn't dope the crystal. Further charges may be stable in each. The one level that can be compared is (−1/−2): r²SCAN, HSE06 and DD-RSH-CAM put it 44%, 36% and 38% of the way up their gaps, and differ by 8% of the gap. These results aren't independent: each hybrid starts from r²SCAN's structures and spins and tries no other charge, and r²SCAN takes HSE06's band edges.", "Across a series of dopants on Zr's site in this crystal, r²SCAN, HSE06 and DD-RSH-CAM mostly agree on the trend of the levels that all three give as values. Among 11 dopants, 37 pairs of those levels have the same charges and lie at least 5% of the gap apart in some functional, and all three put 35 of these pairs in the same order. That leaves out any level that one of them doesn't settle, on which they may agree less. On whether a dopant can turn positive, negative, both or neither anywhere in the gap, they agree for 9 of the 9 whose stable charges all three give.", "The remaining notes are on the crystal's structure and ground state.", "The crystal lies 27 meV per atom above another structure of this formula, a measured one (COD 2300296) in space group P2_1/c."]}, "run_times": {"this_property": ["Our DFT code, r²SCAN single point (6 atoms, 150 k-points): 6 s on 4 vCPUs (Intel Xeon).", "Our DFT code, HSE06 single point with band energies (6 atoms, 72 k-points, bands at 4 k-points): 11 s on 16 vCPUs (AMD EPYC).", "Our DFT code, r²SCAN single point with band energies (6 atoms, 256 k-points, bands at 4 k-points): 9 s on 4 vCPUs (Intel Xeon).", "Our DFT code, r²SCAN DFPT Γ-point phonons, permittivity and Born charges with their ground state (6 atoms, 150 k-points, further k-points of its own for the field's response): 19 s on 4 vCPUs (AMD EPYC).", "pydefect, finite-size charge corrections, 62 runs: 1 to 3 s each on 4 vCPUs, summing to 2.2 min.", "Its runs, timed or not, include those on the perfect crystal, and the semilocal search for the defect's structures."]}}